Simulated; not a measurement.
{"formula": "Sc2Pd3Ag3", "space_group": "P6_3/mmc", "property": "orbital make-up of the electronic states", "method": {"name": "r²SCAN, with Löwdin's projections of the states", "program": "our DFT code", "known_error": "In our tests on 61 crystals, our DFT code and VASP agreed within 0.05 eV on a centre and 1 point on a share nine times in ten, but another choice of orbitals often changes a share by 10 to 60% of itself, and typically moves a centre by 0.1 eV, or by 0.3 for an early metal's d and 0.7 for a metal's p."}, "notes": ["Our DFT code projects the states on free atoms' orbitals, made orthogonal by Löwdin's method, and our own script averages over energy, so counts and shares are approximate.", "A shell's centre is the mean energy of the middle 80% of its filled states, over all its element's atoms, and its marks are the means around their 10% and 90% points. Its count includes its share of the bonds, so a formally empty shell has one too.", "Energies are from the Fermi level, and states are counted down to −12 eV, or −17 for Sc 3d. A shell may have gaps between its marks, so its centre is a mean and needn't be a level. Weight in a distant band can pull a mark far out, and the centre too.", "Densities of states are of both spins, and are converged to about 5%, except beside narrow peaks and in dips. Those at the Fermi level are averaged over about 0.1 eV, so beside a steep edge they take in its tail.", "The d shell of Sc is wide enough to take in part of the neighbours' states, so its weight in the filled states and at the Fermi level can be too high."], "caution": "Some of these results are doubtful; see the notes after them.", "values": {"filled_shells": {"Sc 3d": {"electrons_per_atom": 1.7, "centre_eV": -3.04, "lower_mark_eV": -6.1, "upper_mark_eV": -0.6}, "Pd 4d": {"electrons_per_atom": 9.4, "centre_eV": -3.43, "lower_mark_eV": -5.2, "upper_mark_eV": -2.2}, "Ag 4d": {"electrons_per_atom": 9.8, "centre_eV": -5.75, "lower_mark_eV": -6.6, "upper_mark_eV": -4.1}}, "states_at_the_fermi_level_per_eV_per_atom": 0.47, "mean_states_per_eV_per_atom_in_ranges_from_the_fermi_level": {"−1.5 to 0 eV": 0.25, "−0.3 to 0 eV": 0.3, "0 to 0.3 eV": 0.67, "0 to 1.5 eV": 0.97}, "shares_at_the_fermi_level_percent": {"Sc 3d": 35, "Pd 4d": 16, "Ag 4d": 6, "the rest": 43}, "states_at_the_fermi_level_per_eV_per_atom_of_its_element": {"Sc 3d": 0.66, "Pd 4d": 0.21, "Ag 4d": 0.071}}, "structure": {"cell": {"a": 5.75, "c": 9.344}, "sites": [["Sc", "2a", 0, 0, 0], ["Sc", "2c", "1/3", "2/3", 0.25], ["Pd", "6g", 0.5, 0, 0], ["Ag", "6h", 0.8296, 0.6592, 0.25]], "relaxed_in": "r²SCAN", "starting_structure": "a calculated one, made by putting other elements into a structure from the Materials Project or the Crystallography Open Database and relaxing it with the learned potential PET-OMat"}, "ground_state": {"method": "r²SCAN", "program": "our DFT code", "energy_above_hull_meV_per_atom": 57, "magnetic_order": "none"}, "notes_on_the_results": {"notes": ["Within 1.5 eV of the Fermi level the density of states, per eV and atom and averaged over about 0.1 eV, is highest (1.30) at +1.05 eV. Within 1.5 eV of the Fermi level it is lowest (0.15) at −0.65 eV.", "The rest of the states lies in shells that aren't named, such as most elements' outer s, or in no orbital, as between the atoms. At the Fermi level it is so large that the named shells are a poor description. Most metals' empty p shells aren't projected on, so their neighbours' counts and shares take in part of that weight."]}, "run_times": {"this_property": ["Our DFT code, r²SCAN single point with density of states (16 atoms, 196 k-points, 1,183-point k-mesh for the density of states): 32 s on 16 vCPUs (Intel Xeon)."]}}